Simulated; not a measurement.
{"formula": "Li4Ce3Ge4", "space_group": "Immm", "property": "surface energy and work function", "of": {"face": "(0 0 1)", "terminations": ["2 Li, with Ge at 0.62 Å beneath it as cut", "Ce, with CeGe2 at 1.95 Å beneath it as cut"]}, "method": {"name": "r²SCAN on a slab", "program": "dft", "known_error": "In our r²SCAN tests on four faces of Fe and Ni, work functions were 0.25 to 1.0 eV too low, and Fe's mean surface energy matched measurement; other magnets' are untested."}, "notes": ["The slab was started in the crystal's magnetic order, and no other was tried at the face.", "Its f electrons can settle in other orbitals than the crystal's, which isn't checked directly. In our tests that moved a metal's surface energy by about 0.1 J/m², and made an oxide's far too high.", "The surface stress is rough: in our test on one face of a metal, it went from 0.8 to 1.9 N/m with the mesh and the thickness.", "The moments are sizes, for each element's outermost atoms, however deep those lie. Each is within a sphere whose radius is about 0.4 of its atom's shortest bond, so a change in that bond at the face changes the value by that alone.", "The slab's two sides differ, so its energy and stress are their means, and any pair of numbers is in the order of the terminations.", "The slab is bare and stoichiometric. A learned potential (PET-OMat) chose its cut and starting positions, from which r²SCAN relaxed it, with its middle held. A reconstruction may have been missed, and no other thickness was tried.", "The remaining notes are on the crystal's structure and ground state.", "r²SCAN leaves the 4f electron of trivalent Ce at the Fermi level, which can make an insulator a metal. A partly filled 4f shell has several states in r²SCAN, and a calculation can end in one that is up to 0.1 eV per atom above the lowest.", "r²SCAN can give a metal moments that are too large, or that the real one lacks, and can choose the wrong order."], "caution": "The crystal's structure or ground state is in some doubt; see the notes after the results.", "structure": {"cell": {"a": 4.458, "b": 6.872, "c": 14.715}, "sites": [["Li", "8l", 0, 0.3102, 0.3291], ["Ce", "2a", 0, 0, 0], ["Ce", "4j", 0.5, 0, 0.3672], ["Ge", "4h", 0, 0.1831, 0.5], ["Ge", "4i", 0, 0, 0.213]], "relaxed_in": "r²SCAN", "starting_structure": "a measured one from the Crystallography Open Database", "slab": {"atoms": 44, "thickness_A": 14.7, "surface_cell": {"a": 8.19, "b": 8.19, "gamma": 65.9}}}, "values": {"mean_surface_energy_J_per_m2": 1.13, "work_function_eV": [3.09, 2.01], "mean_tensile_surface_stress_averaged_over_directions_N_per_m": 0.3, "outer_atoms_move_out_from_slab_middle_A": [{"Li": -0.03}, {"Ce": -0.3}], "moment_within_spheres_of_topmost_atoms_μB": [{"Ce": 0.76}, {"Ce": 1.08}], "their_moment_within_spheres_in_the_crystal_μB": [{"Ce": 0.92}, {"Ce": 0.92}]}, "ground_state": {"method": "r²SCAN", "program": "dft", "energy_above_hull_meV_per_atom": 0, "magnetic_order": "antiferromagnetic", "kind_of_order_is_decided_in_this_method": false}, "notes_on_the_results": {"notes": ["The cut breaks 19.6 Li–Ce (3.12 to 3.17 Å), 13.1 Ce–Ge (3.13 to 3.61 Å) and 6.5 Li–Ge (2.66 to 2.67 Å) bonds per nm², for the two new faces together.", "Another cut of this face gives 1.01 J/m², as the mean of its two sides.", "The remaining notes are on the crystal's structure and ground state.", "The magnetic order is undecided, since the lowest states are too close to rank with confidence.", "The magnetic order is in doubt, since the runs that ranked the orders may have filled the orbitals differently.", "In its magnetic order, a distortion shifts atoms by up to 0.02 Å, which is averaged out in the structure that is given."]}, "run_times": {"this_property": ["The learned potential PET-OMat, first guess at the structure, which DFT may not use (22 atoms): 8 s on 4 vCPUs (AMD EPYC).", "The learned potential PET-OMat, screening and relaxations of candidate slabs, 5 runs: from 8 s (at most 96 atoms) to 6.1 min (at most 96 atoms, 11 faces) on 16 vCPUs (AMD EPYC), summing to 13 min.", "r²SCAN relaxation in a fixed cell, 4 runs (spin-polarised, cell with vacuum): from 4.4 min (44 atoms, 25 k-points, 5 steps) to 35 min (110 atoms, 9 k-points, 15 steps) on 16 vCPUs (Intel Xeon), summing to 62 min.", "r²SCAN single point, 7 runs (spin-polarised): from 2.0 min (22 atoms, 480 k-points) to 78 min (110 atoms, 16 k-points, cell with vacuum) on 16 vCPUs, summing to 2.1 h.", "Together these used 53 vCPU-hours.", "These runs were for 4 cuts of its faces together."]}}